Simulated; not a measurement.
{"formula": "CaY2Au4In", "space_group": "R-3m", "property": "electric field gradients and quadrupole couplings", "method": {"name": "r²SCAN", "program": "dft", "known_error": "These runs use's own PAW data, which differ from the ground state's."}, "notes": ["The gradients are for atoms at rest. Vzz is the tensor's principal value of largest size. A coupling is the size of eQVzz/h, for the isotope's tabulated quadrupole moment Q (Stone, IAEA, INDC(NDS)-0833, 2021). A site's number counts its element's sites in the structure's order.", "Spin–orbit coupling is left out, which can move the gradients at and beside Au and In. In our tests it moved some heavy elements' by next to nothing, and Bi's in Bi₂Se₃ by over half."], "caution": "Some of these results are doubtful; see the notes after them.", "values": {"sites": {"Ca": {"Vzz_1e21_V_per_m2": -1.07, "asymmetry": 0.0, "isotope": "43Ca", "quadrupole_coupling_size_MHz": 1.05, "highest_NQR_line_MHz": 0.226}, "Y": {"Vzz_1e21_V_per_m2": 1.55, "asymmetry": 0.0}, "Au1": {"Vzz_1e21_V_per_m2": 2.48, "asymmetry": 0.0, "Vzz_axis": "along c (along its bonds to Ca and Y)", "isotope": "197Au", "quadrupole_coupling_size_MHz": 32.8, "highest_NQR_line_MHz": 16.4}, "Au2": {"Vzz_1e21_V_per_m2": -11.0, "asymmetry": 0.0, "Vzz_axis": "along c (along its bonds to In and Y)", "isotope": "197Au", "quadrupole_coupling_size_MHz": 145, "highest_NQR_line_MHz": 72.6}, "In": {"Vzz_1e21_V_per_m2": 2.64, "asymmetry": 0.0, "isotope": "115In", "quadrupole_coupling_size_MHz": 49.2, "highest_NQR_line_MHz": 8.21}}}, "structure": {"cell": {"a": 4.965, "c": 24.755}, "sites": [["Ca", "3a", 0, 0, 0], ["Y", "6c", 0, 0, 0.2449], ["Au", "6c", 0, 0, 0.1217], ["Au", "6c", 0, 0, 0.3739], ["In", "3b", 0, 0, 0.5]], "relaxed_in": "r²SCAN", "starting_structure": "a calculated one from the Alexandria database"}, "ground_state": {"method": "r²SCAN", "program": "dft", "energy_above_hull_meV_per_atom": 52, "magnetic_order": "none"}, "notes_on_the_results": {"notes": ["By Löwdin's projections in the DFT code, Au1's d orbitals hold 9.61 electrons, and dxy + dx²−y² − (dxz + dyz)/2 − dz² is −0.01, with z along the axis of Vzz; Au2's d orbitals hold 9.66 electrons, and dxy + dx²−y² − (dxz + dyz)/2 − dz² is +0.01, with z along the axis of Vzz. These counts move charge from anions to cations, so they compare only between sites with like neighbours, and to about 0.03 electron. A positive imbalance makes Vzz more positive, but uneven p orbitals, which aren't counted, often outweigh it.", "The gradient at Au1 and Au2 is less sure than the known error says. Those of linear gold(I) were 11 to 38% too small, and those of square-planar gold(III) up to 1.9 mm/s off, most of all where the measured one is near zero.", "At Ca, Y and In, a coarser mesh of k-points may change the gradient by up to a quarter, or by 0.04 × 10²¹ V/m² where it is small."]}, "run_times": {"this_property": ["r²SCAN single point with electric field gradients (8 atoms, 2,704 k-points): 2.5 min on 4 vCPUs (Intel Xeon).", "r²SCAN single point with electric field gradients on a coarser k-mesh as a check (8 atoms, 1,323 k-points): 29 s on 4 vCPUs (Intel Xeon).", "r²SCAN single point (8 atoms, 500 k-points): 21 s on 4 vCPUs (AMD EPYC).", "Together these used 13 vCPU-minutes."]}}